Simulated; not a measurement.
{"formula": "BaBiPuO6", "space_group": "P-31c", "property": "refractive index and optical absorption", "method": {"name": "r²SCAN by independent particles, moved to HSE06's gap, without excitons, local fields, phonons or spin–orbit coupling", "program": "dft", "known_error": "We have no test on magnets, and in our tests on 54 other crystals with direct gaps over 1.2 eV, it missed the refractive index measured below the gap by 3% on average."}, "notes": ["In a magnet one shift for all transitions is crude, and those within an ion's own shell, which colour many such crystals, are missing. With Bi and Pu, spin–orbit coupling could lower the edge by anything from almost nothing to about 1.2 eV, and no value from this spectrum is corrected for that. If p, d or f levels of Bi and Pu form a band edge, spin–orbit coupling mixes them, which can brighten a weak or forbidden transition, though not one that parity forbids, and can shrink the spread between polarisations. r²SCAN misplaces the f levels of Pu, so the transitions from or to them are unreliable.", "Spin–orbit coupling, which is left out, splits a partly filled f shell, and may change the gap and this spectrum markedly.", "The onsets share the error of HSE06's gap. We have no test on such magnets, and in our tests on four magnetic dioxides of actinides HSE06 missed the measured gap by 0.3 eV on average.", "The remaining notes are on the crystal's structure and ground state.", "A partly filled 5f shell has several states in r²SCAN, and a calculation can end in one that is up to 0.1 eV per atom above the lowest, with another gap and another ranking of the magnetic orders.", "r²SCAN puts the filled 5f levels of plutonium too high and the empty ones too low, so the real gap may be much wider than r²SCAN's, as it was by 1.5 to 2 eV in our tests of three dioxides.", "With spin–orbit coupling a gap in r²SCAN is usually too narrow, so it needn't be nearer the real one than the gap without.", "r²SCAN can choose the wrong magnetic order, or give one to a crystal that really has none."], "caution": "Some of these results are doubtful; see the notes after them.", "values": {"refractive_index_at_long_wavelengths": 2.23, "electronic_permittivity": 4.96, "refractive_index_at_589_nm": 2.39, "refractive_index_at_589_nm_by_polarisation": {"across c": 2.52, "along c": 2.12}, "birefringence_at_long_wavelengths": 0.287, "birefringence_at_589_nm": 0.397, "abbe_number": 7.2, "onset_of_direct_absorption_at_1_per_μm_eV": 2.89, "onset_above_band_gap_eV": 0.0, "onset_of_direct_absorption_at_10_per_μm_eV": 2.98, "direct_absorption_at_589_nm_per_μm": 0, "efficiency_of_an_ideal_solar_cell_0.5_μm_thick_by_direct_absorption_percent": 5.9}, "structure": {"cell": {"a": 5.898, "c": 10.843}, "sites": [["Ba", "2b", 0, 0, 0], ["Bi", "2c", "1/3", "2/3", 0.25], ["Pu", "2d", "2/3", "1/3", 0.25], ["O", "12i", 0.0413, 0.3916, 0.6473]], "relaxed_in": "r²SCAN", "starting_structure": "a calculated one from the Alexandria database"}, "ground_state": {"method": "r²SCAN", "program": "dft", "energy_above_hull_meV_per_atom": 86, "magnetic_order": "antiferromagnetic", "kind_of_order_is_decided_in_this_method": false}, "notes_on_the_results": {"notes": ["Every transition is moved up by 0.87 eV, which makes the least direct gap 2.89 eV, as in HSE06. That is also its band gap.", "The transition across r²SCAN's least direct gap is weak: its Kane energy 2|p|²/m is 0.16 eV, as a mean over polarisations (0.24 across c and 0.00 along c). Several states lie at each end, and the Kane energy is summed over those at one end. The first transition at that point whose mean Kane energy is 1 eV or more lies 1.05 eV higher. But absorption is strong just above that gap, so the transition across the least direct gap doesn't describe the edge.", "Some polarisation reaches 1 per μm at 2.89 eV, and at 3.03 eV all of them do, a spread of 0.14 eV. By axis, it is first reached at 2.89 eV across c and 3.03 eV along c.", "Up to 10 eV, the mean ε₂, smoothed by 0.1 eV, has 8 peaks, of which the lowest in energy and the most prominent are 3.9 at 3.1 eV, 4.5 at 4.0 eV, 10 at 7.0 eV and 6.0 at 7.7 eV.", "Sunlight (AM1.5G) offers 2.5 mA/cm² above the band gap of 2.89 eV, of which a film 500 nm thick on a mirror, with no reflection at its front, absorbs 2.5. With only the radiative loss of a perfect absorber with that gap, a film's efficiency would be 5.9%.", "The order of its spins splits polarisations that the given structure makes alike, so the spread of the onsets is unsure, and the birefringence may owe something to that order.", "The remaining notes are on the crystal's structure and ground state.", "The ground state's moments on plutonium are the spins alone, without the orbital moments that spin–orbit coupling brings. The real moments on plutonium, and their order, may be quite different, or they may vanish.", "The magnetic order is undecided, since the lowest states are too close to rank with confidence.", "The ground state's band edges weren't searched for again with spin–orbit coupling, so its gap with that may be too wide."]}, "run_times": {"this_property": ["HSE06 single point with band energies, 2 runs (36 atoms, 12 k-points, bands at 6 k-points, spin-polarised): 11 to 19 min each on 32 vCPUs.", "PBEsol+U single point, 2 runs (36 atoms, 4 k-points, spin-polarised): 52 to 70 s each on 4 vCPUs (Intel Xeon).", "PBEsol+U search for the lowest filling of the orbitals (36 atoms, 4 k-points, spin-polarised, light settings): 39 s on 4 vCPUs (Intel Xeon).", "r²SCAN single point with independent-particle optics, 2 runs (36 atoms, 96 k-points, spin-polarised): 4.2 min (1 k-point for the optics, 123 empty bands) and 2.5 h (197 empty bands, k·p interpolation between the k-points) on 16 vCPUs (Intel Xeon).", "Together these used 58 vCPU-hours."]}}